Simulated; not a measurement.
{"material": "amorphous SiO₂/largely crystalline HfO₂ with an oxide layer of 75% Y and 25% Li", "family": "dipole layers between amorphous silica and largely crystalline hafnia", "design": {"dopant": "Li", "codopant": "Y", "share": 75}, "added_cations_1e14_per_cm2": {"Li": 1.81, "Y": 5.44}, "method": "Learned potentials made this structure. NEP89 quenched the two films, and PET-MAD relaxed them, and then, with every mass set to 25 u, melted the middle of the stack at 5000 K, held it at 3200 K for 4.5 ps, cooled it to 1400 K in 9 ps and then to 100 K, and relaxed it. r²SCAN at 500 eV (PAW, Γ point, dipole correction) then relaxed it for up to 12 steps, towards 0.12 eV/Å. Atoms tagged 0 stayed where the potentials put them, and those tagged 2 moved as one body. The undoped stacks' and crystalline oxides' values were calculated beforehand in the DFT code, with the same PAW files. A threshold shift is the vacuum step of a blank, which is the same stack with a layer of HfO₂, less this stack's.", "check_against_measurements": "This method missed its check: for six elements, differences between mean shifts were 0.32 V off, where 0.25 was allowed and predicting no change gives 0.44. That supports a large change's direction, and not its size. The other quantities are unchecked. No measured shift was compared for Li. Measured with Y alone, in other stacks: −0.14 V for 0.1 nm of its oxide, and −0.22 V for 0.7 nm (Zheng et al., IEEE Transactions on Electron Devices, 2022).", "limits": "There is no silicon channel, gate metal or fixed charge, and the layer was put at the interface by hand. The potentials have no explicit long-range electrostatics. PET-MAD's energies favour large dipoles more than r²SCAN's do, so it probably exaggerates differences between layers. The slab's free faces can set its gap. The melt's height is fixed by an assumed volume for each oxide, which the added thickness mostly repeats.", "note": "This is one small glass. Its step scatters from glass to glass by 0.6 to 1.2 V, depending on the layer, so only the mean of many is a prediction. A state's shares are as the DFT code divides it among the atoms, and another division would give other shares.", "zero_of_the_shifts": "The blank only adds HfO₂ to HfO₂, which should shift nothing, yet its vacuum step lies 0.26 ± 0.05 V from that of the stack with no layer, for an unknown cause. So the zero of these shifts is unsure by about that much, and those from the blank were mostly more negative than the measured ones.", "threshold_shift_of_all_cells_V": {"mean": -0.529, "standard_error": 0.073, "cells": 128, "mean_from_the_stack_with_no_layer": -0.265}, "r2SCAN": {"vacuum_step_hafnia_less_silica_eV": -1.203, "slab_gap_eV": 4.444, "highest_filled_state_shares": {"O": 0.95, "Si": 0.0, "Hf": 0.04, "Y": 0.0, "Li": 0.0}, "lowest_empty_state_shares": {"O": 0.38, "Si": 0.0, "Hf": 0.62, "Y": 0.0, "Li": 0.0}, "threshold_shift_V": -0.39, "largest_force_left_eV_per_angstrom": 0.481, "dopants": {"Li": {"effective_coordination_number": 3.12, "oxygen_bond_angstrom": 1.98, "share_of_its_oxygens_on_Si": 0.43, "share_of_its_oxygens_on_Hf": 0.57}, "Y": {"effective_coordination_number": 4.76, "oxygen_bond_angstrom": 2.252, "share_of_its_oxygens_on_Si": 0.74, "share_of_its_oxygens_on_Hf": 0.39}}, "Si_O_Si_bridges": 37, "oxygens_on_one_Si": 22, "O_O_bonds": 0}, "structure_from_the_learned_potentials": {"cell_angstrom": [10.5, 10.5, 29.0], "elements": "O O O Si O O Si O O Si Si Si O O Si Si O Si O Si O Si Si Si O O Si O Si O O O Si Si O O Si O O Si O O Si O O O O O O O O O O Si O Si Si O O Si O O O O O O O O Si O O O O O O O Hf Hf Hf Hf Hf Hf O Hf O Hf O O O O Hf O Hf O O O Hf O O Hf O O O O O O Hf Hf O O O O Hf Hf O O O O O O O O O O Hf O O O O O Hf Hf Hf Hf O Hf O Hf O O O O O Hf O O O Y Y O O Y O Li O O Y Li O Y Y O", "tags": "100100001000001110111101111100100010100001000010111100110001100001110101211222212111111212221122221122111111212121212111212221212211222212121221111111111111111111", "positions_angstrom": [[2.009, 9.909, 12.921], [1.394, 6.51, 7.604], [8.62, 4.161, 5.346], [9.476, 4.679, 14.399], [8.257, 10.079, 8.886], [5.277, 7.773, 5.818], [3.845, 8.242, 6.386], [9.301, 0.424, 6.784], [5.166, 8.421, 10.24], [4.896, 7.31, 9.096], [1.675, 0.043, 8.972], [8.517, 4.153, 8.474], [9.757, 8.275, 7.518], [2.667, 0.768, 7.935], [7.712, 0.778, 10.042], [7.767, 10.357, 16.041], [3.615, 7.409, 15.196], [6.628, 7.547, 6.672], [4.402, 6.008, 9.92], [2.898, 0.204, 11.896], [4.126, 2.292, 10.138], [6.076, 4.948, 16.82], [4.367, 3.67, 6.389], [5.696, 9.3, 11.496], [0.127, 0.871, 14.222], [0.01, 4.457, 10.88], [9.688, 5.794, 10.546], [9.087, 0.13, 17.016], [2.022, 5.938, 6.221], [6.277, 7.185, 8.239], [6.851, 10.312, 11.041], [3.202, 4.806, 6.254], [3.911, 0.792, 6.924], [8.727, 9.536, 7.435], [6.659, 2.025, 9.565], [3.847, 7.892, 7.99], [0.916, 9.93, 14.117], [3.892, 2.138, 5.966], [4.679, 3.568, 7.978], [0.535, 7.675, 8.324], [0.061, 2.708, 6.515], [7.75, 9.17, 15.024], [7.195, 4.681, 6.016], [7.486, 8.92, 6.604], [1.434, 8.998, 8.568], [0.747, 5.16, 5.504], [5.242, 2.586, 12.566], [3.81, 9.864, 6.143], [10.474, 6.94, 9.675], [8.86, 1.44, 10.987], [6.292, 8.339, 12.675], [2.721, 1.808, 12.235], [7.202, 4.192, 7.554], [10.064, 4.243, 6.166], [8.89, 6.547, 11.73], [4.239, 5.636, 11.515], [5.148, 2.332, 8.907], [7.341, 6.294, 5.955], [0.371, 0.977, 8.77], [3.937, 2.766, 11.681], [2.245, 0.02, 10.445], [2.702, 7.331, 5.632], [9.688, 4.899, 7.617], [8.979, 2.593, 8.591], [5.714, 4.137, 5.538], [3.49, 6.706, 12.493], [3.361, 4.278, 11.616], [8.326, 5.088, 9.773], [9.943, 1.676, 7.639], [0.356, 4.675, 13.551], [5.21, 1.019, 7.92], [4.418, 10.186, 11.999], [9.862, 0.954, 23.654], [10.026, 2.685, 18.404], [4.874, 2.515, 15.825], [1.113, 3.347, 21.638], [2.865, 4.765, 22.119], [1.113, 2.102, 23.226], [8.119, 7.347, 23.229], [0.908, 8.675, 19.556], [6.365, 4.766, 22.119], [6.078, 1.762, 17.331], [8.571, 3.53, 13.617], [8.308, 3.581, 19.216], [8.264, 8.326, 18.496], [2.575, 8.266, 16.605], [6.317, 9.931, 19.959], [8.124, 8.596, 21.646], [4.544, 4.625, 17.49], [1.114, 5.875, 21.839], [9.866, 10.011, 22.132], [1.116, 8.596, 21.646], [1.153, 3.49, 19.495], [2.862, 9.709, 19.99], [9.869, 8.643, 23.608], [2.864, 8.645, 23.602], [8.114, 2.1, 23.224], [2.862, 3.397, 23.594], [3.971, 9.566, 17.556], [3.176, 3.537, 16.337], [9.863, 3.396, 23.599], [4.614, 0.626, 21.835], [9.895, 9.93, 19.979], [1.988, 1.876, 16.654], [7.465, 1.75, 18.935], [9.906, 4.094, 15.899], [4.648, 8.88, 19.398], [0.098, 5.657, 17.294], [4.616, 5.879, 21.831], [8.792, 6.112, 14.631], [6.362, 3.396, 23.59], [1.812, 9.641, 15.439], [2.862, 10.013, 22.128], [2.696, 0.632, 18.101], [2.869, 6.202, 23.647], [5.753, 7.241, 19.862], [8.116, 0.623, 21.84], [9.941, 4.495, 20.112], [2.151, 1.822, 19.578], [2.928, 4.668, 20.008], [2.864, 0.956, 23.65], [6.531, 4.756, 19.899], [1.112, 0.624, 21.841], [4.612, 3.353, 21.635], [6.364, 10.014, 22.127], [1.628, 4.418, 17.673], [6.366, 6.203, 23.646], [1.331, 9.605, 17.9], [8.12, 3.347, 21.638], [8.117, 5.876, 21.835], [7.583, 6.7, 19.186], [4.512, 5.686, 19.274], [4.613, 2.102, 23.22], [4.617, 7.349, 23.225], [9.865, 6.201, 23.651], [9.866, 4.762, 22.123], [1.107, 6.835, 16.072], [1.116, 7.348, 23.23], [2.923, 4.582, 14.814], [6.367, 8.645, 23.599], [0.444, 6.966, 18.792], [4.615, 8.601, 21.643], [6.362, 0.956, 23.648], [8.115, 10.237, 18.979], [6.98, 3.665, 17.307], [6.307, 6.329, 17.611], [4.477, 1.616, 18.436], [6.428, 3.027, 14.188], [1.85, 6.25, 13.976], [7.38, 1.384, 15.498], [3.461, 7.256, 18.614], [10.27, 1.876, 16.25], [6.036, 5.069, 15.218], [4.139, 2.136, 20.23], [6.656, 10.281, 17.286], [0.07, 8.593, 13.763], [5.26, 6.854, 13.959], [7.22, 5.712, 11.225], [8.714, 5.383, 18.156], [8.602, 7.914, 13.444], [10.152, 2.747, 12.109], [5.692, 5.476, 12.229]]}, "structure_after_r2SCAN": {"cell_angstrom": [10.5, 10.5, 29.0], "elements": "O O O Si O O Si O O Si Si Si O O Si Si O Si O Si O Si Si Si O O Si O Si O O O Si Si O O Si O O Si O O Si O O O O O O O O O O Si O Si Si O O Si O O O O O O O O Si O O O O O O O Hf Hf Hf Hf Hf Hf O Hf O Hf O O O O Hf O Hf O O O Hf O O Hf O O O O O O Hf Hf O O O O Hf Hf O O O O O O O O O O Hf O O O O O Hf Hf Hf Hf O Hf O Hf O O O O O Hf O O O Y Y O O Y O Li O O Y Li O Y Y O", "tags": "100100001000001110111101111100100010100001000010111100110001100001110101211222212111111212221122221122111111212121212111212221212211222212121221111111111111111111", "positions_angstrom": [[1.809, 10.045, 12.956], [1.394, 6.51, 7.604], [8.62, 4.161, 5.346], [8.925, 5.279, 14.27], [8.257, 10.079, 8.886], [5.277, 7.773, 5.818], [3.845, 8.242, 6.386], [9.301, 0.424, 6.784], [5.039, 8.516, 10.149], [4.896, 7.31, 9.096], [1.675, 0.043, 8.972], [8.517, 4.153, 8.474], [9.757, 8.275, 7.518], [2.667, 0.768, 7.935], [7.65, 0.779, 9.983], [7.393, 10.711, 15.807], [3.397, 7.714, 15.129], [6.628, 7.547, 6.672], [4.533, 6.024, 10.0], [2.787, 0.236, 11.923], [4.075, 2.267, 10.088], [5.486, 5.196, 16.769], [4.367, 3.67, 6.389], [5.564, 9.364, 11.41], [-0.069, 1.247, 14.066], [-0.091, 4.581, 11.098], [9.596, 5.878, 10.582], [8.66, 0.44, 16.86], [2.022, 5.938, 6.221], [6.277, 7.185, 8.239], [6.691, 10.388, 10.938], [3.202, 4.806, 6.254], [3.911, 0.792, 6.924], [8.727, 9.536, 7.435], [6.663, 2.082, 9.536], [3.847, 7.892, 7.99], [0.741, 10.297, 14.172], [3.892, 2.138, 5.966], [4.679, 3.568, 7.978], [0.535, 7.675, 8.324], [0.061, 2.708, 6.515], [7.436, 9.568, 14.73], [7.195, 4.681, 6.016], [7.486, 8.92, 6.604], [1.434, 8.998, 8.568], [0.747, 5.16, 5.504], [5.225, 2.584, 12.435], [3.81, 9.864, 6.143], [10.487, 6.922, 9.673], [8.79, 1.369, 10.975], [6.239, 8.384, 12.5], [2.691, 1.844, 12.214], [7.202, 4.192, 7.554], [10.064, 4.243, 6.166], [8.696, 6.799, 11.542], [4.217, 5.663, 11.59], [5.148, 2.332, 8.907], [7.341, 6.294, 5.955], [0.371, 0.977, 8.77], [3.886, 2.781, 11.612], [2.187, 0.006, 10.461], [2.702, 7.331, 5.632], [9.688, 4.899, 7.617], [8.979, 2.593, 8.591], [5.714, 4.137, 5.538], [3.456, 6.778, 12.487], [3.343, 4.304, 11.574], [8.314, 5.072, 9.776], [9.943, 1.676, 7.639], [-0.28, 5.92, 13.578], [5.21, 1.019, 7.92], [4.283, 10.15, 12.042], [9.283, 1.142, 23.528], [9.415, 2.977, 18.166], [4.441, 2.805, 15.564], [0.534, 3.535, 21.512], [2.286, 4.952, 21.994], [0.534, 2.289, 23.1], [7.54, 7.534, 23.103], [0.364, 8.969, 19.444], [5.786, 4.953, 21.993], [5.512, 2.008, 17.119], [8.425, 3.862, 13.543], [7.713, 3.835, 19.063], [7.636, 8.601, 18.267], [2.328, 8.502, 16.559], [5.786, 10.183, 19.793], [7.545, 8.783, 21.521], [3.965, 4.869, 17.4], [0.535, 6.062, 21.713], [9.286, 10.198, 22.006], [0.537, 8.784, 21.52], [0.549, 3.681, 19.336], [2.291, 9.894, 19.903], [9.29, 8.83, 23.483], [2.285, 8.832, 23.476], [7.535, 2.287, 23.098], [2.283, 3.585, 23.468], [3.562, 9.909, 17.527], [2.697, 3.71, 16.198], [9.284, 3.583, 23.474], [4.034, 0.814, 21.709], [9.306, 10.181, 19.83], [1.334, 2.231, 16.449], [6.871, 1.988, 18.748], [9.349, 4.716, 15.766], [4.105, 9.126, 19.346], [-0.342, 6.024, 17.239], [4.037, 6.066, 21.705], [7.74, 6.419, 14.344], [5.783, 3.583, 23.464], [1.707, 10.155, 15.488], [2.283, 10.2, 22.002], [2.081, 0.873, 17.757], [2.29, 6.389, 23.522], [5.226, 7.477, 19.788], [7.537, 0.81, 21.714], [9.362, 4.655, 19.992], [1.5, 1.98, 19.294], [2.405, 4.808, 19.874], [2.285, 1.144, 23.524], [5.929, 4.969, 19.777], [0.533, 0.812, 21.715], [4.032, 3.54, 21.51], [5.785, 10.201, 22.002], [1.059, 4.697, 17.606], [5.787, 6.39, 23.521], [0.866, 9.741, 17.749], [7.541, 3.535, 21.512], [7.538, 6.063, 21.71], [7.072, 7.0, 19.091], [3.997, 5.916, 19.189], [4.034, 2.29, 23.094], [4.038, 7.536, 23.1], [9.286, 6.388, 23.526], [9.287, 4.95, 21.998], [0.826, 7.173, 16.109], [0.537, 7.535, 23.104], [2.235, 4.743, 14.716], [5.788, 8.832, 23.474], [-0.202, 7.238, 18.828], [4.036, 8.788, 21.518], [5.783, 1.143, 23.522], [7.582, 10.513, 18.759], [6.413, 3.923, 17.21], [5.725, 6.568, 17.559], [3.79, 2.062, 18.049], [6.14, 3.483, 14.02], [1.663, 6.656, 13.943], [7.142, 1.802, 15.334], [2.977, 7.512, 18.456], [9.588, 2.375, 16.02], [5.425, 5.303, 15.183], [3.393, 2.664, 19.888], [6.188, 10.591, 16.953], [-0.177, 8.989, 13.963], [5.231, 7.155, 13.992], [7.075, 5.911, 11.18], [8.17, 5.672, 18.087], [8.483, 8.223, 13.254], [9.87, 2.759, 12.124], [5.635, 5.466, 12.374]]}, "run_times": ["melt and quench of 2 cells with the learned potential PET-MAD, 64 runs (162 atoms): 1,920 to 5,790 s each on 4 vCPUs (AMD EPYC, Intel Xeon).", "r²SCAN relaxation, 128 runs (162 atoms): 92 to 1,271 s each on 16 vCPUs (AMD EPYC, Intel Xeon).", "HSE06 single point, 4 runs (162 atoms): 438 to 804 s each on 16 vCPUs (AMD EPYC, Intel Xeon)."]}